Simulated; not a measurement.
{"formula": "MnGeO", "space_group": "Pmn2_1", "property": "magnetic moments under pressure", "method": {"name": "r²SCAN, from cells of slightly less and more volume with the shape and atoms relaxed, at 0 K", "program": "dft", "known_error": "In our tests of r²SCAN on three strongly magnetic metals, the net moment's fall with pressure was within 12% of the measured one in two of them, but three times too small in YFe₂, and in 29 crystals whose d ln m/d ln V was 1 or more, another meta-GGA found no magnetic order in half, and typically differed by a factor of two in the rest."}, "notes": ["r²SCAN can give V, Cr or Mn moments that are too large, or that the real metal lacks, and may then make it far too soft. In one test, on ten metals in which a third or more of the atoms were of those elements and had at least 1 μB, three bulk moduli were 24 to 43% below the measured ones, and the rest within 18%.", "The remaining notes are on the crystal's structure and ground state.", "Without a U, r²SCAN can turn an insulating oxide or halide with moments into a metal.", "r²SCAN can give a metal moments that are too large, or that the real one lacks, and can choose the wrong order.", "r²SCAN's large moments on Mn made several metals' volumes over 5% too large in our tests."], "values": {"log_moment_slope_with_log_volume": 0.56, "hydrostatic_bulk_modulus_GPa": 92.8}, "structure": {"cell": {"a": 3.023, "b": 5.806, "c": 4.674}, "sites": [["Mn", "2a", 0, 0.1841, 0], ["Ge", "2a", 0, 0.6376, 0.096], ["O", "2a", 0, 0.8686, 0.7958]], "relaxed_in": "r²SCAN", "starting_structure": "a calculated one from the Alexandria database"}, "ground_state": {"method": "r²SCAN", "program": "dft", "energy_above_hull_meV_per_atom": 272, "magnetic_order": "antiferromagnetic"}, "notes_on_the_results": {"notes": ["With 2% less and more volume (steps of 0.02 in ln V), and the shape and atoms relaxed, in the same magnetic order, the pressure changes by +1.93 and −1.78 GPa, which is a bulk modulus of 92.8 GPa. Each 1% of volume changes a by 0.38%, b by 0.36% and c by 0.26%.", "The integral of the spin density's size, which is 1.47 μB per atom, changes by −1.12% when squeezed and by +1.10% when stretched, so d ln m/d ln V is 0.56."]}, "run_times": {"this_property": ["r²SCAN relaxation in a fixed cell, 8 runs (12 atoms, 528 k-points, spin-polarised): from 15 s (3 steps) to 63 s (5 steps) on 16 vCPUs, summing to 5.2 min."]}}